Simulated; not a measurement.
{"formula": "Cd2ZnTe2Se", "space_group": "Cmc2_1", "property": "point defect", "of": {"defect": "Zn vacancy"}, "method": {"name": "r²SCAN+rVV10 supercell at one k-point, searched from several starting structures in PBEsol, corrected for its size, and set against HSE06's band edges", "program": "VASP 6.6.1, with our DFT code for the band edges and the permittivity, and pydefect 0.10.1 for the correction", "known_error": "This sort of defect wasn't checked systematically, but donors' levels deeper than 0.1 eV were 0.4 eV from measured ones on average, and anion vacancies' 0.6 eV, and localised holes were up to 0.8 eV too deep; formation energies were 0.5 eV off for Schottky and Frenkel pairs, nearly all in halides, and a like calculation of neutral oxygen vacancies was 0.8 eV off."}, "notes": ["Charges from +4 to −2 were calculated, in a supercell of 48 atoms whose images lie 10.4 Å apart. There, at one mean-value k-point, away from Γ, VASP relaxed 37 defect structures with PBEsol, and then, with r²SCAN+rVV10, the best at each charge that the defect held. A relaxation stops, often at its first step in the second functional, once it is predicted to gain under 4 meV more in the first or 8 meV in the second, and that gain is counted. One that runs out of steps may have up to 50 meV left. The size correction (after Kumagai and Oba) uses a static permittivity of 10.0 to 10.5 by axis.", "At a charge of 0 or above, the vacancy's holes can bond the anions around it in many ways. So further starting structures brought those anions together, or moved one towards the empty site. The most promising new structures, if any, were also relaxed in r²SCAN+rVV10, and count where it finds them clearly lower. A still lower one isn't ruled out.", "The remaining notes are on the crystal's structure and ground state.", "The gap in r²SCAN+rVV10 is typically 20 to 30% too narrow, by our tests.", "With spin–orbit coupling a gap in r²SCAN+rVV10 is usually too narrow, so it needn't be nearer the real one than the gap without."], "caution": "Some of these results are doubtful; see the notes after them.", "structure": {"cell": {"a": 13.283, "b": 7.594, "c": 7.158}, "sites": [["Cd", "8b", 0.1564, 0.1779, 0], ["Zn", "4a", 0, 0.3558, 0.4768], ["Te", "8b", 0.1562, 0.1794, 0.6063], ["Se", "4a", 0, 0.3562, 0.1321]], "relaxed_in": "r²SCAN+rVV10", "starting_structure": "a calculated one from the Alexandria database"}, "values": {"host_band_gap_eV": 1.75, "stable_charges": [0, -1, -2], "further_charges_may_be_stable": true, "transition_levels": [{"charges": "0/-1", "above_valence_band_eV": null, "below_conduction_band_eV": null}, {"charges": "-1/-2", "above_valence_band_eV": 0.72, "below_conduction_band_eV": 1.03}], "formation_energy_with_fermi_level_at_valence_band_top_eV": {"+3": 2.02, "0": 1.6, "-1": 1.99, "-2": 2.71}, "formation_energy_with_fermi_level_in_mid_gap_eV": 0.96, "growth_for_these_energies": {"favours_the_defect": "most", "chemical_potentials_from_elements_at_0_K_eV": {"Zn": -1.24}, "in_equilibrium_with": ["the phases into which the crystal would decompose, in its place", "elemental Te", "solid CdTe from the Materials Project", "solid ZnSe from the Materials Project", "solid CdSe from the Materials Project"]}, "opposite_growth": {"chemical_potentials_from_elements_at_0_K_eV": {"Zn": -0.04}, "in_equilibrium_with": ["the phases into which the crystal would decompose, in its place", "elemental Cd", "solid CdTe from the Materials Project", "solid ZnTe from the Materials Project"], "adds_to_formation_energy_eV": 1.2}, "unpaired_electrons": {"0": 0, "-1": 1, "-2": 0}}, "ground_state": {"method": "r²SCAN+rVV10", "program": "our DFT code", "energy_above_hull_meV_per_atom": 30, "magnetic_order": "none"}, "notes_on_the_results": {"notes": ["Aligned by the mean electrostatic potential, HSE06's valence-band top lies 0.24 eV below r²SCAN+rVV10's, and its conduction-band bottom 0.20 eV above r²SCAN+rVV10's, whose gap is 1.31 eV with the supercell's settings. These values leave out spin–orbit coupling, which narrows the ground state's gap by 0.20 eV. Unless it is said below, a deep level stays put while those edges move, so its depth changes by that edge's shift.", "The level (0/−1) isn't settled, since if the localised hole comes out too deep, it comes out too near the valence band. The crossing (0/−2) doesn't depend on that, and lies 0.55 eV above the valence-band top. At the level (−1/−2) the hole is localised on a single Te (one with 3 Cd neighbours), though it is at the point of spreading. Its energy is taken from the orbital that it empties, in the distorted cell with that orbital filled, since r²SCAN would spread it out, and moves with the valence-band top from r²SCAN to HSE06. In our tests holes that spread this far over their neighbours came out 0.2 to 0.3 eV too deep in a cell of the usual size. No positive state was found to be stable in the gap (though the crossing (+3/0) lies only 0.14 eV inside the valence band).", "At a charge of −2, its 2 nearest Se (at first 2.46 Å away) move about 0.1 Å inwards, and its 2 nearest Te (at first 2.64 Å away) move about 0.2 Å inwards. At a charge of 0, its 2 nearest Se (at first 2.46 Å away) move about 0.1 Å inwards, and its 2 nearest Te (at first 2.64 Å away) move about 0.5 Å inwards, and two Te have formed a bond of 2.84 Å. At a charge of −1 the defect has the localised hole. 50% of its orbital is on one Te, with 9% on another Te nearby. The first Te's 3 bonds to Cd, of 2.77 Å, lengthen by between 0.06 and 0.10 Å. The Te moves 0.32 Å relative to those neighbours.", "These energies put the crystal 30 meV per atom above its competing phases of other formulas, which is within the functional's error, so it is taken as level with them, which narrows the chemical potentials' range or fixes them.", "The following capture's numbers are only for information, and aren't settled, since the carrier is loosely trapped, and in GaN such a one's emission came out 0.8 eV too low. At a charge of −1 the defect can capture an electron from the conduction-band bottom, which frees 1.03 eV. The atoms then move, by 6.1 amu^½ Å in mass-weighted distance, and give 0.35 eV to phonons, so the emission peaks at 0.67 eV. Of that relaxation, 0.09 eV is the correction for the cell's size, mostly for the ions' polarisation beyond it. The motion and its forces are only those within the cell. By the forces that set off that motion, the phonons' mean energy is 13 meV, and so the Huang–Rhys factor is 27. That makes the band 0.16 eV wide at half its height in the cold, and 0.32 eV at 300 K. The two states' parabolas cross 0.32 eV up, which is the classical barrier to capture without light. Any error in HSE06's gap passes into these energies.", "These further numbers aren't settled. A state at a charge of +2 isn't counted, since this method can't put a further, loosely held hole on the same footing as the trapped first one. If it is counted, then by r²SCAN+rVV10's own states, at +4, +3, +2, +1, 0, −1 and −2, without the trapped one, (+2/0) lies 0.04 eV above the valence-band top.", "These numbers aren't settled, and are only for information. Counted from the valence-band top, the runs put the level (0/−1) at 0.38 eV.", "With the Fermi level at the valence-band top, the formation energy is 2.73 eV at a charge of +4. By these runs that charge is never stable, and in a larger cell the defect may not keep it.", "With the Fermi level less than 0.39 eV below the conduction-band bottom its energy is below zero, so it would form until it had pushed the Fermi level back.", "The charge −1 is stable by only 0.17 eV, which is within this method's error, so it may not be stable at all."]}, "run_times": {"this_property": ["Our DFT code, r²SCAN single point, 2 runs (12 atoms): 11 s (36 k-points) and 20 s (120 k-points) on 4 vCPUs (AMD EPYC 9R45).", "Our DFT code, r²SCAN single point with band energies, 3 runs (12 atoms): from 31 s (64 k-points, bands at 4 k-points) to 43 s (36 k-points, bands at 51 k-points) on 4 vCPUs (Intel Xeon), summing to 1.9 min.", "Our DFT code, HSE06 single point (12 atoms, 48 k-points): 3.2 min on 16 vCPUs (AMD EPYC).", "Our DFT code, r²SCAN DFPT Γ-point phonons, permittivity and Born charges with their ground state (12 atoms, 72 k-points, 6×6×6 k-mesh for the density and further k-points of its own for the field's response): 3.8 min on 16 vCPUs (Intel Xeon).", "pydefect, finite-size charge corrections, 37 runs: 2 to 4 s each on 4 vCPUs, summing to 97 s.", "Its runs, timed or not, include those on the perfect crystal, and any on an element, but not those behind its hull of competing phases."]}}